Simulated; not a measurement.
{"formula": "Pd2AgBi", "space_group": "P4/mmm", "property": "orbital make-up of the electronic states", "method": {"name": "r²SCAN, with Löwdin's projections of the states", "program": "our DFT code", "known_error": "In our tests on 61 crystals, our DFT code and VASP agreed within 0.05 eV on a centre and 1 point on a share nine times in ten, but another choice of orbitals often changes a share by 10 to 60% of itself, and typically moves a centre by 0.1 eV, or by 0.3 for an early metal's d and 0.7 for a metal's p."}, "notes": ["Our DFT code projects the states on free atoms' orbitals, made orthogonal by Löwdin's method, and our own script averages over energy, so counts and shares are approximate.", "A shell's centre is the mean energy of the middle 80% of its filled states, over all its element's atoms, and its marks are the means around their 10% and 90% points. Its count includes its share of the bonds, so a formally empty shell has one too.", "Energies are from the Fermi level, and states are counted down to −12 eV, or −17 for Bi 6s and Bi 6p. A shell may have gaps between its marks, so its centre is a mean and needn't be a level. Weight in a distant band can pull a mark far out, and the centre too.", "Densities of states are of both spins, and are converged to about 5%, except beside narrow peaks and in dips. Those at the Fermi level are averaged over about 0.1 eV, so beside a steep edge they take in its tail.", "The rest of the states lies in shells that aren't named, such as most elements' outer s, or in no orbital, as between the atoms. Most metals' empty p shells aren't projected on, so their neighbours' counts and shares take in part of that weight.", "These states are calculated without spin–orbit coupling, which would split Bi 6p."], "caution": "The crystal's structure or ground state is in some doubt; see the notes after the results.", "values": {"filled_shells": {"Pd 4d": {"electrons_per_atom": 9.4, "centre_eV": -2.57, "lower_mark_eV": -4.6, "upper_mark_eV": -1.4}, "Ag 4d": {"electrons_per_atom": 9.8, "centre_eV": -4.52, "lower_mark_eV": -5.3, "upper_mark_eV": -2.5}, "Bi 6s": {"electrons_per_atom": 1.8, "centre_eV": -10.81, "lower_mark_eV": -12.7, "upper_mark_eV": -2.1}, "Bi 6p": {"electrons_per_atom": 3.1, "centre_eV": -3.97, "lower_mark_eV": -6.2, "upper_mark_eV": -0.7}}, "states_at_the_fermi_level_per_eV_per_atom": 0.33, "mean_states_per_eV_per_atom_in_ranges_from_the_fermi_level": {"−1.5 to 0 eV": 0.57, "−0.3 to 0 eV": 0.44, "0 to 0.3 eV": 0.3, "0 to 1.5 eV": 0.32}, "shares_at_the_fermi_level_percent": {"Pd 4d": 38, "Bi 6p": 25, "Bi 6s": 5, "Ag 4d": 3, "the rest": 29}, "states_at_the_fermi_level_per_eV_per_atom_of_its_element": {"Pd 4d": 0.25, "Ag 4d": 0.036, "Bi 6s": 0.066, "Bi 6p": 0.34}}, "structure": {"cell": {"a": 3.479, "c": 6.069}, "sites": [["Pd", "2g", 0, 0, 0.2395], ["Ag", "1c", 0.5, 0.5, 0], ["Bi", "1d", 0.5, 0.5, 0.5]], "relaxed_in": "r²SCAN", "starting_structure": "a calculated one from the Alexandria database"}, "ground_state": {"method": "r²SCAN", "program": "our DFT code", "energy_above_hull_meV_per_atom": 71, "magnetic_order": "none"}, "notes_on_the_results": {"notes": ["Within 1.5 eV of the Fermi level the density of states, per eV and atom and averaged over about 0.1 eV, is highest (1.07) at the lower end of that range. Within 1.5 eV of the Fermi level it is lowest (0.28) at +1.00 eV.", "The remaining notes are on the crystal's structure and ground state.", "Another structure of this formula, one from the Materials Project in space group Fm-3m, lies 55 meV per atom below the crystal."]}, "run_times": {"this_property": ["Our DFT code, r²SCAN single point with density of states (4 atoms, 600 k-points, 3,971-point k-mesh for the density of states): 32 s on 4 vCPUs (Intel Xeon)."]}}